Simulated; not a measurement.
{"formula": "KSb", "space_group": "P2_1/c", "property": "the gap in a hybrid made for molecules, with unscreened exchange at long range", "method": {"name": "a long-range corrected hybrid, starting from the crystal as relaxed in r²SCAN+rVV10", "program": "dft", "settings": {"hybrid": "CAM-B3LYP"}, "run_in": "CAM-B3LYP", "as_run": ["The DFT code calculated the crystal as relaxed in r²SCAN+rVV10, with no atom moved, in CAM-B3LYP, which has 19% exact exchange at short range and 65% at long range, with parameters fitted to molecules."], "in_general": "CAM-B3LYP (Yanai et al., 2004) and LC-ωPBE (Vydrov and Scuseria, 2006) lack a crystal's screening. Spin–orbit coupling and zero-point motion are left out. Allowing for those, in our tests CAM-B3LYP's gaps were 1 to 3 eV too wide in semiconductors and main-group oxides, and LC-ωPBE's 4 to 5, reaching 5 and 7 with partly filled d shells. CAM-B3LYP was within about 1 eV in alkali halides and alkaline-earth fluorides. The DFT code gives the levels and the moments. Our own scripts find the band edges, taking levels between the k-mesh's points from a like hybrid of shorter range."}, "notes": ["The DFT code calculated the crystal as relaxed in r²SCAN+rVV10, with no atom moved, in CAM-B3LYP, which has 19% exact exchange at short range and 65% at long range, with parameters fitted to molecules."], "values": {"band_gap_by_CAM-B3LYP_in_eV": 3.64}, "structure": {"cell": {"a": 7.149, "b": 6.932, "c": 13.352, "beta": 115.02}, "sites": [["K", "4e", 0.2205, 0.0992, 0.3313], ["K", "4e", 0.2403, 0.6675, 0.5325], ["Sb", "4e", 0.3175, 0.1677, 0.6217], ["Sb", "4e", 0.3207, 0.5995, 0.2869]], "relaxed_in": "r²SCAN+rVV10", "starting_structure": "a measured one from the Crystallography Open Database"}, "notes_on_the_results": {"notes": ["Band gap (CAM-B3LYP): 3.64 eV, indirect, from a point near k = (0.12, 0, 0.25) to a point near k = (0.23, 0, −0.01). At their nearest, the two edges' k-points lie 0.13 Å⁻¹ apart. The least direct gap is 3.66 eV, at a point near k = (0.23, 0, −0.01). r²SCAN+rVV10's own gap is 0.94 eV, and its least direct gap is 0.96 eV. Here k is in the reciprocal axes of the conventional cell."]}, "run_times": {"this_calculation": ["CAM-B3LYP single point (16 atoms, 24 k-points): 2.1 min on 32 vCPUs (Intel Xeon).", "The DFT code, double-range-separated hybrid single point with band energies (16 atoms, 24 k-points, bands at 6 k-points): 2.5 min on 32 vCPUs (AMD EPYC).", "Together these used 2.4 vCPU-hours."]}}